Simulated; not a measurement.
{"material": "amorphous Zr₇₅Al₁₃Si₁₂ oxide", "family": "amorphous high-κ oxides", "design": {"base": "Zr", "second": "Si", "second_percent": 12, "third": "Al", "third_percent": 13, "fourth": null, "fourth_percent": 0, "nitrogen": 0}, "nominal_atomic_percent": {"Al": 4.43, "O": 65.93, "Si": 4.09, "Zr": 25.55}, "method": "One cell of this glass, which learned potentials quenched from the melt and DFT then relaxed. One cell's values scatter about the glass's. Springs kept the hot anions from pairing. So fast a quench leaves more disorder than a real glass has, and the composition may really crystallise or unmix. VASP then calculated the cells in r²SCAN+rVV10 at one k-point, without spin. A learned potential proposes how the ions follow a strain or a field, and directions in which it slides are pinned. That can leave one cell's modulus a fifth too high. The moduli are Voigt's averages, an upper bound. Neighbours are counted within 1.32 times the cation's usual distance to its three nearest anions, and their means are over the cations. The mean bond length averages each kind of bond's median. The formation energy is from the elements' crystals and molecules, with no correction. The electrons' responses are plain r²SCAN's. The spectrum is of independent electrons on a finer mesh, with the empty bands raised by HSE06's shift. Tauc's line is fitted where α is 30,000 to 200,000 per cm, and no gap is given where it ends well below the cells' lowest transitions. The index is at 633 nm, from ε∞ in a finite field, with that spectrum's dispersion.", "check_against_measurements": {"summary": "Against measurements on dense films and bulk glasses of oxides and oxynitrides, this method's mean error, and its root-mean-square error in a change, were: density 1% low and 5% (45 cases); Young's modulus 18% low and 21% (29 cases); index 1% high and 3% (34 cases); dielectric constant κ 3% low and 37% (76 cases); Tauc gap 13% low and 23% (31 cases, and 1 with no value). Over amorphous materials of all sorts, they were 1% high and 2% for 50 bond lengths, and 1% high and 13% for 53 coordination numbers. No formation energy or thermal conductivity was compared.", "properties": {"density": {"bar": "met", "least_change_taken_as_resolved": "12%"}, "Young's modulus": {"bar": "missed, with an error in a change of 21% (23% among films), against a bar of 11% and 64% for predicting no change", "least_change_taken_as_resolved": "26%"}, "refractive index": {"bar": "missed, with an error in a change of 4.1% among films, against a bar of 3.5% and 19% for predicting no change", "least_change_taken_as_resolved": "7%"}, "dielectric constant κ": {"bar": "missed, with an error in a change of 37% (45% among films), against a bar of 15% and 90% for predicting no change", "least_change_taken_as_resolved": "57%"}, "Tauc gap": {"bar": "missed, with an error in a change of 23%, against a bar of 9% and 39% for predicting no change", "least_change_taken_as_resolved": "26%"}, "mean bond length": {"bar": "missed, with an error in a change of 2.7% among films, against a bar of 2% and 22% for predicting no change", "least_change_taken_as_resolved": "4%"}, "mean coordination number": {"bar": "missed, with an error in a change of 13% (15% among films), against a bar of 10% and 69% for predicting no change", "least_change_taken_as_resolved": "17%"}}}, "known_limit": "In the comparison with measurements, five of nine films with much La or Zr had a calculated κ of 1.6 to 1.8 times the measured one, though two of LaLuO₃ had a third too little. So a rise in κ that comes from adding either may not be real.", "atoms_in_the_cell": {"Al": 4, "O": 64, "Si": 4, "Zr": 25}, "density_g_per_cm3": 5.22, "youngs_modulus_gpa": 163.942, "mean_coordination": 6.273, "mean_bond_length_angstrom": 2.076, "formation_energy_ev_per_atom": -3.542, "static_dielectric_constant": 19.282, "refractive_index": 2.126, "tauc_gap_ev": 5.144, "bulk_modulus_gpa": 148.462, "shear_modulus_gpa": 62.29, "electronic_dielectric_constant": 4.379, "hse06_gap_between_levels_at_gamma_ev": 5.076, "failures": [], "structure_from_the_learned_potential": {"cubic_cell_side_angstrom": 10.388, "positions_angstrom": {"Al": [[3.497, 6.041, 6.047], [1.521, 4.094, 7.393], [3.902, 8.138, 3.951], [6.573, 6.723, 2.684]], "O": [[10.221, 8.972, 3.076], [4.894, 4.756, 9.838], [6.858, 0.646, 9.797], [10.282, 4.571, 8.073], [4.749, 4.93, 6.58], [6.494, 2.992, 7.867], [9.084, 9.172, 0.53], [1.307, 8.1, 6.018], [9.178, 6.948, 9.693], [3.736, 7.154, 0.902], [1.618, 2.498, 8.448], [8.965, 2.642, 6.311], [2.536, 4.483, 3.256], [4.317, 3.154, 1.528], [5.881, 7.242, 9.236], [7.263, 7.407, 6.14], [8.182, 6.871, 3.519], [2.572, 8.453, 2.814], [5.553, 8.289, 3.301], [3.557, 6.532, 4.364], [1.994, 0.887, 3.847], [6.197, 5.243, 1.65], [1.062, 6.864, 8.355], [2.758, 8.525, 9.354], [6.894, 2.616, 2.926], [7.152, 0.598, 6.484], [4.017, 2.617, 4.108], [2.812, 4.793, 8.447], [7.808, 5.067, 7.107], [3.386, 9.277, 5.114], [4.985, 9.623, 0.179], [4.501, 1.814, 9.533], [6.04, 5.649, 4.027], [0.849, 7.223, 0.769], [9.785, 3.438, 10.237], [9.118, 1.53, 3.529], [1.236, 10.022, 0.495], [1.955, 2.268, 0.634], [6.806, 10.286, 1.991], [0.511, 3.213, 2.758], [1.761, 5.556, 6.218], [9.542, 7.866, 7.336], [7.764, 9.656, 4.203], [7.49, 8.985, 8.299], [3.721, 7.296, 7.275], [9.907, 10.271, 5.674], [8.902, 4.199, 3.995], [7.303, 7.625, 1.358], [9.337, 5.258, 1.393], [9.885, 6.018, 5.667], [2.007, 0.42, 6.293], [0.773, 10.132, 8.364], [2.052, 4.968, 0.518], [9.4, 1.583, 8.481], [6.873, 3.034, 0.418], [3.774, 0.636, 1.858], [5.485, 0.412, 4.299], [0.594, 6.307, 3.215], [4.406, 10.179, 7.314], [4.521, 2.263, 6.716], [6.437, 3.489, 5.287], [1.166, 3.118, 5.9], [9.448, 1.401, 1.076], [7.51, 5.064, 9.539]], "Si": [[6.322, 9.737, 3.478], [0.457, 6.855, 6.753], [6.355, 4.549, 0.17], [5.519, 3.553, 6.658]], "Zr": [[9.394, 7.205, 1.904], [8.205, 9.173, 6.338], [3.748, 0.981, 5.287], [7.769, 1.889, 4.934], [7.667, 6.763, 8.22], [5.833, 0.939, 8.088], [8.524, 3.454, 8.382], [2.318, 6.218, 2.189], [6.854, 8.961, 10.271], [7.833, 5.585, 5.136], [3.218, 3.381, 9.86], [0.188, 5.345, 10.021], [2.713, 9.116, 7.388], [0.58, 4.593, 4.387], [5.403, 3.859, 3.261], [0.283, 1.429, 6.842], [3.101, 9.285, 0.938], [1.219, 9.53, 4.488], [9.017, 3.246, 1.994], [0.277, 8.501, 9.543], [5.486, 1.367, 0.894], [3.914, 6.605, 9.268], [2.493, 2.45, 2.594], [8.957, 10.322, 2.312], [0.478, 1.375, 9.96]]}}, "structure_relaxed_by_dft": {"cubic_cell_side_angstrom": 10.389, "positions_angstrom": {"Al": [[3.494, 6.036, 6.045], [1.524, 4.096, 7.398], [3.904, 8.135, 3.959], [6.572, 6.728, 2.682]], "O": [[10.222, 8.974, 3.07], [4.902, 4.753, 9.821], [6.862, 0.651, 9.804], [10.289, 4.589, 8.069], [4.738, 4.923, 6.589], [6.496, 3.001, 7.883], [9.091, 9.19, 0.507], [1.302, 8.094, 6.007], [9.19, 6.955, 9.708], [3.744, 7.151, 0.912], [1.62, 2.51, 8.442], [8.962, 2.648, 6.316], [2.535, 4.478, 3.27], [4.309, 3.172, 1.521], [5.885, 7.246, 9.243], [7.259, 7.401, 6.141], [8.187, 6.852, 3.511], [2.572, 8.457, 2.825], [5.547, 8.289, 3.296], [3.552, 6.527, 4.36], [1.994, 0.881, 3.841], [6.195, 5.257, 1.643], [1.068, 6.883, 8.347], [2.764, 8.529, 9.361], [6.852, 2.606, 2.908], [7.152, 0.609, 6.488], [4.01, 2.616, 4.112], [2.792, 4.811, 8.471], [7.815, 5.068, 7.105], [3.387, 9.271, 5.122], [4.988, 9.625, 0.176], [4.513, 1.826, 9.542], [6.036, 5.657, 4.028], [0.86, 7.226, 0.777], [9.793, 3.44, 10.228], [9.102, 1.52, 3.514], [1.242, 10.023, 0.504], [1.961, 2.257, 0.628], [6.802, 10.289, 1.996], [0.509, 3.2, 2.759], [1.76, 5.553, 6.218], [9.53, 7.856, 7.329], [7.761, 9.636, 4.204], [7.492, 8.99, 8.297], [3.721, 7.29, 7.272], [9.899, 10.272, 5.671], [8.889, 4.178, 3.99], [7.316, 7.641, 1.367], [9.348, 5.255, 1.389], [9.883, 6.003, 5.662], [2.001, 0.412, 6.288], [0.772, 10.141, 8.365], [2.044, 4.953, 0.547], [9.4, 1.582, 8.48], [6.894, 3.049, 0.411], [3.786, 0.647, 1.865], [5.485, 0.414, 4.313], [0.593, 6.296, 3.217], [4.4, 10.174, 7.325], [4.528, 2.255, 6.721], [6.437, 3.492, 5.291], [1.168, 3.117, 5.903], [9.445, 1.402, 1.068], [7.519, 5.08, 9.536]], "Si": [[6.319, 9.736, 3.483], [0.451, 6.852, 6.749], [6.362, 4.563, 0.162], [5.524, 3.551, 6.665]], "Zr": [[9.392, 7.2, 1.9], [8.198, 9.182, 6.334], [3.743, 0.981, 5.289], [7.774, 1.896, 4.928], [7.686, 6.769, 8.22], [5.831, 0.942, 8.093], [8.53, 3.462, 8.385], [2.324, 6.222, 2.205], [6.859, 8.97, 10.267], [7.83, 5.58, 5.136], [3.221, 3.379, 9.867], [0.217, 5.35, 10.023], [2.712, 9.11, 7.387], [0.579, 4.576, 4.387], [5.378, 3.874, 3.258], [0.282, 1.422, 6.843], [3.107, 9.291, 0.945], [1.219, 9.521, 4.477], [9.01, 3.243, 1.983], [0.292, 8.511, 9.556], [5.506, 1.384, 0.908], [3.929, 6.613, 9.273], [2.491, 2.442, 2.592], [8.953, 10.313, 2.296], [0.474, 1.378, 9.961]]}}, "run_times": ["melt and quench on the learned potential PET-MAD-S 1.6 (with VASP's single points, to correct its pressure), 6 runs (97 to 102 atoms): 2,856 to 6,950 s each on 4 vCPUs (AMD EPYC, Intel Xeon).", "r²SCAN+rVV10 relaxation in VASP, 6 runs (97 to 102 atoms): 197 to 1,417 s each on 16 vCPUs (AMD EPYC, Intel Xeon).", "r²SCAN response to a field in VASP, 4 runs (97 to 102 atoms): 1,440 to 2,478 s each on 16 vCPUs (AMD EPYC).", "r²SCAN+rVV10 force constants in VASP, 4 runs (97 to 102 atoms): 356 to 573 s each on 16 vCPUs (AMD EPYC, Intel Xeon).", "r²SCAN+rVV10 elastic constants in VASP, 6 runs (97 to 102 atoms): 635 to 807 s each on 16 vCPUs (AMD EPYC, Intel Xeon).", "HSE06 levels in VASP, 4 runs (97 to 102 atoms): 141 to 313 s each on 16 vCPUs (AMD EPYC, Intel Xeon).", "r²SCAN optical spectrum in VASP, 4 runs (97 to 102 atoms): 466 to 817 s each on 16 vCPUs (AMD EPYC, Intel Xeon)."]}